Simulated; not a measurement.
{"formula": "Na2YbCdSb2", "space_group": "Pmc2_1", "property": "Pockels effect", "method": {"name": "r²SCAN perturbation theory for χ⁽²⁾, the Raman tensors and the Born charges, and r²SCAN+rVV10 finite displacements for the vibrations at Γ, in a clamped cell at 0 K and at low optical frequency", "program": "The DFT code, with our own scripts for combining those by Veithen, Gonze and Ghosez's formula", "known_error": "The error of these figures isn't known, since our tests against measurement counted no such run."}, "notes": ["The remaining notes are on the crystal's structure and ground state.", "r²SCAN binds trivalent Yb too weakly, by about 0.6 eV for each Yb atom beyond its usual error, and divalent YbCl₂ by 0.4, in our tests against measurement.", "r²SCAN puts ytterbium's filled 4f states too high, so the real gap may be much wider than r²SCAN's."], "caution": "Some of these results are doubtful; see the notes after them.", "structure": {"cell": {"a": 4.616, "b": 9.124, "c": 7.695}, "sites": [["Na", "2a", 0, 0.1696, 0], ["Na", "2b", 0.5, 0.0773, 0.316], ["Yb", "2a", 0, 0.4441, 0.3753], ["Cd", "2b", 0.5, 0.313, 0.7116], ["Sb", "2a", 0, 0.1573, 0.5961], ["Sb", "2b", 0.5, 0.3811, 0.0911]], "relaxed_in": "r²SCAN+rVV10", "starting_structure": "a calculated one from the Materials Project"}, "values": {"largest_r_pm_per_V": null, "largest_n3r_pm_per_V": null, "largest_n3r_over_the_permittivity_along_the_field_pm_per_V": null}, "ground_state": {"method": "r²SCAN+rVV10", "program": "dft", "energy_above_hull_meV_per_atom": 0, "magnetic_order": "none"}, "notes_on_the_results": {"notes": ["This run failed a check, so its figures are only in these notes, as calculated, and aren't given as values. In r²SCAN+rVV10 the gap is only 0.09 eV, under our limit of 0.3 eV, below which a response of third order may be far off. In r²SCAN+rVV10 the least direct gap is only 0.10 eV, under our limit of 0.7 eV, below which a response of third order depends strongly on the gap, and may not be converged. The program's own bound on the numerical error of its third-order response, in r²SCAN, stayed over a quarter of the largest entry on the meshes that were tried. In r²SCAN+rVV10 the gap is only 0.09 eV, under our limit of 0.1 eV, below which the response to a field may not be converged.", "The electrons' response keeps r²SCAN's own gap, which is about 0.1 eV on its k-mesh, though a mesh can miss the band edges. The cell is clamped, as above its acoustic resonances, so the part that a piezoelectric strain adds is left out.", "r in pm/V, with its electrons' and its ions' parts in brackets, and x, y and z along a, b and c: r₃₃ = −19.1 (−21.1, +2.01), r₂₃ = +3.51 (+0.84, +2.67), r₁₃ = +2.75 (+0.32, +2.43), r₅₁ = +1.43 (+0.34, +1.10), r₄₂ = +0.34 (+0.68, −0.34), and symmetry gives the rest.", "The largest coefficient for any polarisation of the light and direction of the field is 19.1 pm/V, for light polarised along c and a field along c. The clamped permittivity along that field is 22.8.", "Of that coefficient, taken as positive, the electrons give +21.1 pm/V and the ions −2.01. The ions' largest parts come from the vibrations at 101 cm⁻¹ (−1.68 pm/V, with its kinetic energy 47% on Na, 30% on Sb and 13% on Yb), 63 cm⁻¹ (+1.02 pm/V, with 43% on Cd, 31% on Yb and 24% on Sb) and 140 cm⁻¹ (−0.97 pm/V, with 43% on Sb, 33% on Cd and 17% on Na).", "The electrons' refractive index n at low frequency is 4.072 for light polarised along a, 3.574 along b and 3.984 along c. A field E changes the refractive index n by −n³rE/2.", "The product n³r reaches 1206 pm/V, for about the same light and field as r.", "The ratio of n³r to the clamped permittivity along the field reaches 52.8 pm/V, for about the same light and field as r.", "The k-points, the basis and the real-space grids leave an error of up to about 3473% of the largest entry of χ⁽²⁾ or of the Raman tensors. That is the program's own bound, whose part from the k-points was 2 to 25 times the true error in our tests.", "Spin–orbit coupling, which this response leaves out, closes the crystal's calculated gap, and if it closes the real one these values don't hold.", "The remaining notes are on the crystal's structure and ground state.", "Spin–orbit coupling takes the ground state's density of states at the Fermi level from 0.00 to 3.11 per eV per atom."]}, "run_times": {"this_property": ["r²SCAN DFPT Raman tensors and χ⁽²⁾ with their ground state, 2 runs (12 atoms, 896-point k-mesh for the field's response in a reduced basis): 87 min (45 k-points) and 92 min (112 k-points) on 16 vCPUs (Intel Xeon).", "r²SCAN+rVV10 finite-difference Γ-point phonons with their ground state (12 atoms, 120 k-points): 48 min on 16 vCPUs (Intel Xeon).", "r²SCAN DFPT permittivity and Born charges with their ground state (12 atoms, 120 k-points, 1,280-point k-mesh for the field's response in a reduced basis): 6.7 min on 16 vCPUs (AMD EPYC).", "r²SCAN DFPT permittivity and Born charges with their ground state (12 atoms, 480 k-points, 3,696-point k-mesh for the field's response in a reduced basis): 30 min on 32 vCPUs (Intel Xeon).", "Together these used 78 vCPU-hours."]}}